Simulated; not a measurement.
{"property": "binding energies and charge levels of a defect pair", "host": "germanium", "formula": "Ge", "space_group": "Fd-3m", "defect": "Bi on a site of Ge next to C on a site of Ge", "symbol": "Bi_Ge–C_Ge", "method": "The defects' values and the gaps are calculated by DFT, and not measured. The main ones are the hybrid HSE06's, with r²SCAN's beside them where those were obtained. The program is the DFT code, a plane-wave PAW code, at 420 eV, with one mean-value k-point in each supercell. In every functional the cell is held at r²SCAN's lattice, and the host's sites and the distances between them are r²SCAN's. At each charge r²SCAN relaxed many starts in the small cell (sites, bonds made or broken, spins and random moves), and the best of those in the main cell. HSE06 then relaxed the best few at the charges that might be stable, with further starts where a carrier might settle on one atom. In the main cell the lowest states' energies add r²SCAN's change from that k-point to a 2×2×2 mesh. Charged cells have Kumagai and Oba's correction (Phys. Rev. B 89, 195205), by our own code, with the static permittivity. Band edges are the perfect crystal's in the same functional, a hybrid's from a coarse mesh plus r²SCAN's change to a fine one, and they aren't shifted to the measured gap. As a check of the size, r²SCAN's lowest structures were relaxed again in the large cell. There is no spin–orbit coupling, dispersion term or vibrational energy. Each run's spin is collinear and fixed. Open shells with no net spin were tried only on dangling bonds in a covalent crystal, or where some moments had turned over by themselves. Holes on separate anions were mostly tried only with parallel spins, so their net spin is undecided.", "known_error": "Against 60 measured levels of pairs, most of them in Si and none a deep one in an oxide, this method's HSE06 missed by 0.09 eV on average and by at most 0.42, so close levels or spins may be in the wrong order, and 14 of the 60 came out metastable or at or beyond a band's edge. Against 18 measured binding energies HSE06 missed by 0.21 eV on average and by at most 0.74, nearly always binding too strongly. Other functionals' values weren't checked against measurements. Levels in wide-gap oxides and nitrides are probably less sure, since they move with the share of exact exchange. The large cell moved about 95% of r²SCAN's levels and bindings by 0.09 eV or less, though it tends to move a layered host's further. Searching 61 defects again, with three times the random moves, found a lower state in HSE06 for 5 of them, by 0.2 to 0.5 eV, and at 7 of 183 stable charges.", "definitions": "The two parts are nearest neighbours of their kinds of site, and an interstitial lies beside its partner or on an atom beside it. A binding energy is the separate parts' energy less the pair's, so it's positive where they attract. At a fixed charge the parts share it in the cheapest way that their counted states allow, which may leave a hole (h⁺) or an electron (e⁻) to the crystal. At a given Fermi level each has its own stable charge, and electrons come and go at that level. A neutral defect is the lowest of its neutral state and its charged ones with their carriers given to the crystal, at the band's edge or self-trapped. Each charge has the lowest sites, shape and spin that were found for it, so a level may join states on unlike sites. Levels are thermodynamic. Stable charges, structures and unlabelled values are HSE06's. A level at or just beyond an edge is of a localised state, and may lie inside the real gap, above all where HSE06's is too narrow. Another functional's values are for the same charges, from its own valence band, and may lie outside its own gap. They're left out where no such state was obtained in it, or its lowest isn't counted. A state isn't counted if a carrier has over 30% of its weight spread on the far half of the atoms, so shallow, hydrogen-like levels are missing, and such a donor or acceptor shows as charged across the gap. Nor is one in which the host breaks down at an extreme charge, by joining its anions with more holes than the parts bring or by further atoms leaving their sites, though most that have a milder charge's shape do count, as do most pairs with v_O at +2. Such states weren't searched in full. A state's energy is its cell's less the perfect cell's, with its electrons exchanged at the valence band's top and no reservoir for its atoms. Its nearest atoms are in Å from its middle. An atom's moment is the spin in its share of the cell, which can be a neighbour's dangling bond's. A small v is a vacancy.", "notes_with_values_in_HSE06_unless_they_name_another_method": [], "band_gap_eV": {"HSE06": 0.75, "r2SCAN": 0.35}, "binding_energies": {"at_fixed_charge": [{"reaction": "Bi_Ge(+1) + C_Ge(0) → Bi_Ge–C_Ge(+1)", "binding_eV": {"HSE06": 0.04, "r2SCAN": 0.1, "r2SCAN_in_the_large_cell": 0.08}}, {"reaction": "Bi_Ge(+1) + C_Ge(0) + e⁻ → Bi_Ge–C_Ge(0)", "binding_eV": {"HSE06": 0.34}}, {"reaction": "Bi_Ge(+1) + C_Ge(0) + 2 e⁻ → Bi_Ge–C_Ge(-1)", "binding_eV": {"HSE06": 0.44}}], "by_fermi_level_in_HSE06": [{"fermi_level": "the valence band's top", "reaction": "Bi_Ge(+1) + C_Ge(0) → Bi_Ge–C_Ge(+1)", "binding_eV": {"HSE06": 0.04}}, {"fermi_level": "mid-gap", "reaction": "Bi_Ge(+1) + C_Ge(0) → Bi_Ge–C_Ge(+1)", "binding_eV": {"HSE06": 0.04}}, {"fermi_level": "the conduction band's bottom", "reaction": "Bi_Ge(+1) + C_Ge(0) + 2 e⁻ → Bi_Ge–C_Ge(-1)", "binding_eV": {"HSE06": 0.44}}], "between_neutral_defects_in_HSE06": {"binding_eV": {"HSE06": 0.34}, "with_their_carriers_in_the_crystal": ["Bi_Ge(+1)"]}, "further_apart_in_r2SCAN": {"charge": 1, "about": "Some pairings beyond nearest neighbours, on the nearest pair's kinds of site, each relaxed once at its spin, with no search. A negative energy means that it's bound more strongly.", "pairings": [{"sites_apart_Å": 4.01, "energy_above_the_nearest_pair_eV": {"r2SCAN": 0.0}}, {"sites_apart_Å": 4.71, "energy_above_the_nearest_pair_eV": {"r2SCAN": 0.1}}, {"sites_apart_Å": 5.68, "energy_above_the_nearest_pair_eV": {"r2SCAN": 0.07}}]}}, "stable_charges_in_HSE06": [1, 0, -1], "charge_transition_levels": [{"transition": "(+1/0)", "above_valence_band_eV": {"HSE06": 0.45, "r2SCAN": 0.21, "r2SCAN_in_the_large_cell": 0.22}, "below_conduction_band_in_HSE06_eV": 0.3}, {"transition": "(0/-1)", "above_valence_band_eV": {"HSE06": 0.65, "r2SCAN": 0.44, "r2SCAN_in_the_large_cell": 0.47}, "below_conduction_band_in_HSE06_eV": 0.1}], "parts_alone": {"Bi_Ge": {"stable_charges_in_HSE06": [1], "charge_transition_levels": []}, "C_Ge": {"stable_charges_in_HSE06": [0], "charge_transition_levels": []}}, "states": [{"method": "HSE06, with r²SCAN's change to the finer mesh in its energy", "charge": 1, "stable_for_fermi_levels_eV": [0.0, 0.45], "net_spin_μB": 0, "structure": "One C lies on a 4-fold site of Ge, with 3 Ge at 2.08 Å and 1 Bi at 2.37 Å. One Bi lies on a 4-fold site of Ge, with 1 C at 2.37 Å and 3 Ge at 2.73 Å. Those two atoms are 2.37 Å apart.", "energy_eV": {"HSE06": -4056.218}, "of_which_Kumagai_Oba_correction_eV": 0.074, "nearest_atoms": ["C -0.69 -0.69 0.69", "Bi 0.69 0.69 -0.69", "Ge -1.83 -1.83 -0.62", "Ge -1.83 0.62 1.83", "Ge 0.62 -1.83 1.83", "Ge 2.35 2.35 0.70", "Ge -0.70 2.35 -2.35", "Ge 2.35 -0.70 -2.35"]}, {"method": "HSE06, with r²SCAN's change to the finer mesh in its energy", "charge": 0, "stable_for_fermi_levels_eV": [0.45, 0.65], "net_spin_μB": 1, "structure": "One Bi lies 0.33 Å from a 4-fold site of Ge, with 1 C at 2.57 Å and 3 Ge at 2.72 to 2.73 Å. One C lies 0.44 Å from a 4-fold site of Ge, with 3 Ge at 2.03 to 2.04 Å and 1 Bi at 2.57 Å. Those two atoms are 2.57 Å apart. Its largest moments, in μB, are 0.36 on C.", "energy_eV": {"HSE06": -4055.766}, "of_which_Kumagai_Oba_correction_eV": 0, "nearest_atoms": ["Bi -0.76 0.74 -0.74", "C 0.76 -0.74 0.74", "Ge 1.79 0.65 1.79", "Ge 1.79 -1.79 -0.65", "Ge -0.64 -1.78 1.78", "Ge -2.44 -0.54 -2.45", "Ge -2.44 2.45 0.54", "Ge 0.54 2.43 -2.43"]}, {"method": "HSE06, with r²SCAN's change to the finer mesh in its energy", "charge": -1, "stable_for_fermi_levels_eV": [0.65, 0.75], "net_spin_μB": 0, "structure": "One Bi lies 0.35 Å from a 4-fold site of Ge, with 3 Ge at 2.71 to 2.73 Å and 1 C at 2.83 Å. One C lies 0.71 Å from a 4-fold site of Ge, with 3 Ge at 1.96 to 1.98 Å. Those two atoms are 2.83 Å apart.", "energy_eV": {"HSE06": -4055.119}, "of_which_Kumagai_Oba_correction_eV": 0.061, "nearest_atoms": ["Bi -0.84 0.80 -0.80", "C 0.84 -0.80 0.80", "Ge 1.74 0.68 1.72", "Ge 1.74 -1.72 -0.68", "Ge -0.66 -1.71 1.71", "Ge -2.53 2.55 0.40", "Ge -2.53 -0.40 -2.55", "Ge 0.41 2.51 -2.51"], "next_state_found": {"method": "HSE06, with r²SCAN's change to the finer mesh in its energy", "higher_by_eV": {"HSE06": 0.04}, "net_spin_μB": 0, "structure": "One C lies 0.87 Å from a 4-fold site of Ge, with 3 Ge at 1.96 Å. One Bi lies 0.35 Å from a 4-fold site of Ge, with 3 Ge at 2.71 Å and 1 C at 2.98 Å. Those two atoms are 2.98 Å apart."}}], "search": {"charges_tried": [-3, -2, -1, 0, 1, 2, 3], "r2SCAN_relaxations_in_the_small_cell": 262, "r2SCAN_relaxations_in_the_main_cell": 20, "HSE06_relaxations": 6}, "host_crystal": {"lattice": "relaxed in r²SCAN", "primitive_cell_Å": ["0.0000 2.8377 -2.8377", "-2.8373 -2.8377 0.0000", "0.0000 2.8377 2.8377"], "atoms_Å": ["Ge -2.1280 0.7094 -2.1283", "Ge -0.7093 2.1283 2.1283"], "static_permittivity_in_r2SCAN_xx_yy_zz": [17.6, 17.6, 17.6], "supercells": {"small": {"atoms": 64, "nearest_image_Å": 11.3}, "main": {"atoms": 216, "nearest_image_Å": 17.0, "matrix": [[3, 6, 3], [3, 0, 3], [3, 0, -3]], "k_point": [0.23, -0.23, -0.25]}, "large": {"atoms": 440, "nearest_image_Å": 23.7}}}, "run_times": ["search of many r²SCAN relaxations, four at a time, in the small cell, 10 runs (64 atoms): 904 to 2,218 s each on 16 vCPUs (AMD EPYC, Intel Xeon).", "r²SCAN relaxation, in the main cell: 79 s on 32 vCPUs (AMD EPYC).", "r²SCAN relaxation, in the main cell, 23 runs: 6 to 19 s each on one H100.", "HSE06 band edges, in the primitive cell (2 atoms): 10 s on 32 vCPUs (AMD EPYC).", "r²SCAN band edges, in the primitive cell, 2 runs (2 atoms): 6 to 20 s each on 32 vCPUs (AMD EPYC).", "HSE06 relaxation, in the main cell, 7 runs: 16 to 48 s each on one H100.", "r²SCAN single point, in the main cell on 2×2×2 k-points: 239 s on 32 vCPUs (AMD EPYC).", "r²SCAN single point, in the main cell on 2×2×2 k-points, 15 runs: 11 to 22 s each on one H100.", "r²SCAN single point, in the main cell, 4 runs: 5 to 8 s each on one H100.", "r²SCAN relaxation, in the large cell, 4 runs: 14 to 37 s each on one H100."]}